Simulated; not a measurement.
{"formula": "CsHgSbTe3", "space_group": "Cmc2_1", "property": "effective masses", "method": {"name": "r²SCAN+rVV10 without spin–orbit coupling or phonons, as the bare bands' conductivity masses, averaged over each edge's carriers at 300 K", "program": "The DFT code and BoltzTraP2 26.3.1", "known_error": "In our tests against HSE06 with spin–orbit coupling, r²SCAN's mean masses were 8% off for the electrons of 12 semiconductors and 13% off for the holes of nine, which were mostly too light."}, "notes": ["A carrier's mass is the harmonic mean over directions.", "The distance to the next band is the least at one k-point, among the states within 0.1 eV of the edge.", "Spin–orbit coupling on its heavy atoms can change the masses markedly.", "Values are capped at 50 mₑ. A heavier mass is only rough, and the interpolation's noise can make it far too light.", "Coordinates of k are in the reciprocal axes of the conventional cell.", "The remaining notes are on the crystal's structure and ground state.", "Without spin–orbit coupling, a narrow gap in r²SCAN+rVV10 of a compound of Sb, Te, Hg or Tl can be too wide as well as too narrow."], "values": {"electron_mass_mₑ": 0.14, "electron_masses_by_direction_mₑ": {"along c": 0.049, "along a": 0.67, "along b": "over 50"}, "electron_density_of_states_mass_mₑ": 0.73, "effective_density_of_conduction_states_at_300_K_per_cm3": 1.6e+19, "conduction_bottom_at": "Γ", "distance_to_the_next_conduction_band_eV": 0.73, "hole_mass_mₑ": 0.39, "hole_masses_by_direction_mₑ": {"along a": 0.31, "along c": 0.35, "along b": 0.61}, "hole_density_of_states_mass_mₑ": 0.57, "effective_density_of_valence_states_at_300_K_per_cm3": 1.1e+19, "valence_top_at": "near k = (0.25, 0.04, 0)", "distance_to_the_next_valence_band_eV": 0.16}, "structure": {"cell": {"a": 4.517, "b": 16.417, "c": 11.837}, "sites": [["Cs", "4a", 0, 0.2514, 0], ["Hg", "4a", 0, 0.4469, 0.4952], ["Sb", "4a", 0, 0.0058, 0.7424], ["Te", "4a", 0, 0.0584, 0.5076], ["Te", "4a", 0, 0.3695, 0.2858], ["Te", "4a", 0, 0.376, 0.7115]], "relaxed_in": "r²SCAN+rVV10", "starting_structure": "a calculated one, made by putting other elements into a structure from the Materials Project or the Crystallography Open Database and relaxing it with the learned potential PET-OMat"}, "ground_state": {"method": "r²SCAN+rVV10", "program": "dft", "energy_above_hull_meV_per_atom": 0, "magnetic_order": "none"}, "notes_on_the_results": {"notes": ["Electrons, whose edge lies at Γ: 0.049 mₑ along c, 0.67 along a and 64 along b, with a harmonic mean of 0.14. Their density-of-states mass, with all bands and valleys, is 0.73 mₑ. At the edge's own wavevector, the next band lies 1.02 eV higher. Among the states within 0.1 eV of the edge, that vertical distance falls to about 0.73 eV."]}, "run_times": {"this_property": ["r²SCAN+rVV10 single point with band energies, 6 runs (12 atoms, 81 k-points): from 9 s (bands at 34 k-points) to 1.8 min (bands at 320 k-points) on 16 vCPUs, summing to 4.7 min.", "r²SCAN+rVV10 single point with band energies (12 atoms, 81 k-points, bands at 1 k-point): 35 s on 4 vCPUs (Intel Xeon).", "BoltzTraP2, band interpolation and Boltzmann transport (12 atoms, 3 bands, 703 irreducible k-points): 15 s on 4 vCPUs (AMD EPYC).", "Together these used 79 vCPU-minutes."]}}